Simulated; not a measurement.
{"material": "amorphous ZrO₂", "defect": "Ca in place of Zr", "method": "These results are calculated by density functional theory, in the hybrid HSE06 unless a key names another functional. The film is modelled by 6 periodic cells, with no surface, which were chosen from 12 for a low energy and a wide gap. First the learned potential PET-MAD-S 1.6 quenched them from the melt at about 70 K/ps, with springs to keep hot anions from pairing. r²SCAN then aged each by keeping whichever of over 100 local disturbances lowered it, and r²SCAN+rVV10 relaxed it to zero stress. Plain r²SCAN then relaxed its atoms once more. Each site is a random Zr atom of a cell. The film only relaxes about the defect, and isn't melted or annealed with it, so an impurity that was there during growth may be bonded otherwise. Our plane-wave PAW DFT code relaxed each charge at fixed volume and spin, first in r²SCAN (500 eV) from distorted starts and from the neighbouring charges' structures, and then in HSE06 (450 eV) from the best of those, at Γ. Spin–orbit coupling and zero-point motion are left out. Charged cells have Kumagai and Oba's correction, and vertical levels that of Gake et al., both in our own code, with the film's dielectric constants from perturbation theory in r²SCAN, at Γ in one to three of its cells.", "known_error": "In our tests, mostly on vacancies, H and main-group guests in oxides and nitrides, a site's thermodynamic level in HSE06 moved by 0.05 eV in VASP at the same structures (root mean square), by 0.2 in a cell four times as large, and by 0.2 with 60% more starts, which moved a mean of six sites by 0.1. Most hardly moved, and a few by 1 eV or more. Those starts moved HSE06's vertical levels by 0.4 eV, and formation energies in both HSE06 and r²SCAN by 0.2, apart from two sites in Si₃N₄. Where we compared them, HSE06's gaps of such cells lay from about 1.5 eV under measured ones (SiO₂ and AlN) to about 1 over (Nb₂O₅), so whether a level near an edge is in a real film's gap isn't settled.", "check_against_measurements": "In HSE06, eleven vertical levels in amorphous oxides were 0.9 eV from measured absorption, photoemission and detrapping energies (root mean square), which misses our bar of 0.6, though an absorption also has the attraction that these leave out. The error in a change was 1.2 eV, against 2.1 for predicting none. HSE06's thermodynamic levels in two silicate glasses failed against redox potentials in melts: under 80% of pairs were in order, and changes were worse than predicting none. A melt compensates each charge and these cells don't, and the errors follow the defect's charge, by about 1 eV for each unit.", "definitions": "A level is the Fermi level at which two relaxed charges are equal in energy, whatever barrier lies between them. A vertical level keeps the atoms of its first charge, and has no attraction between electron and hole. Each method's edges are its own highest filled and lowest empty levels of the same cell with nothing added. They can be tail states, and they and the film's own traps can lie on the miscoordinated atoms that a fast quench leaves. U is the level at which a charge gains an electron less that at which it loses one. It is given only at sites where every carrier is on or beside the defect, and the spin on the Ca changes in both steps with no bond between anions made or broken, so its mean needn't be the difference of the mean levels. A carrier counts as spread if under about half of it lies in a sphere of 15 atoms' volume. So small a cell can't hold a shallow, hydrogen-like state. A state with no unpaired electron is spin-restricted. Each method has its own state of each charge, which is the lowest that it found, except that one with a spread carrier has to be 0.7 eV lower to count, and one with a carrier trapped elsewhere 0.5 eV. Charges that weren't tried can be lower, as the film itself can trap further carriers. A bond is any contact within 0.45 Å of the covalent radii's sum that no third atom bridges at over 80°. Formation energies have the Fermi level at the method's own valence edge, and exchange atoms with fcc Ca and ω-Zr. They leave out what the glass itself gained, where undoing the defect shows a gain. If the Ca held all the change, its formal valence would be the charge plus 4. An atom's spin or share is that in its Voronoi cell.", "charges_tried": ["0", "−1", "−2"], "site": "5 of 6", "place_angstrom": [4.32, 9.78, 4.24], "bonds_of_the_Zr_that_was_there_in_r2scan": "O at 2.02, O at 2.06, O at 2.07, O at 2.10, O at 2.15, O at 2.17 Å", "the_host_cells_atoms_by_number_of_bonds_in_r2scan": {"O": {"2": 2, "3": 42, "4": 27, "5": 1}, "Zr": {"5": 1, "6": 13, "7": 16, "8": 6}}, "structure_before_relaxing_made_from_the_r2scan_host": {"lattice_angstrom": [[11.204, 0.225, 0.148], [0.222, 10.818, -0.21], [0.147, -0.21, 11.094]], "positions_angstrom": {"O1": [10.89, 10.2, 6.5], "O2": [0.36, 4.47, 8.98], "O3": [2.7, 1.7, 4.26], "O4": [1.97, 10.28, 7.81], "O5": [10.08, 2.82, 10.54], "O6": [5.48, 2.83, 4.78], "O7": [5.04, 0.45, 3.21], "O8": [6.17, 8.89, 4.09], "O9": [1.92, 9.09, 10.5], "O10": [4.14, 3.15, 9.76], "O11": [0.84, 1.11, 2.37], "O12": [7.77, 1.85, 2.73], "O13": [2.63, 1.55, 0.39], "O14": [1.19, 3.8, 0.32], "O15": [4.67, 7.08, 9.78], "O16": [3.24, 2.9, 6.46], "O17": [1.28, 7.68, 4.29], "O18": [2.52, 5.21, 7.84], "O19": [7.47, 0.06, 6.06], "O20": [2.7, 5.44, 1.47], "O21": [10.28, 1.81, 4.56], "O22": [6.87, 7.38, 0.7], "O23": [0.3, 4.13, 6.04], "O24": [10.19, 2.56, 7.76], "O25": [10.8, 9.93, 1.43], "O26": [4.38, 7.54, 1.71], "O27": [7.12, 6.85, 3.22], "O28": [11.03, 7.25, 10.78], "O29": [4.79, 0.23, 5.97], "O30": [9.69, 4.94, 4.52], "O31": [9.7, 10.87, 9.05], "O32": [9.7, 5.46, 0.85], "O33": [10.07, 2.91, 2.05], "O34": [9.14, 7.84, 1.9], "O35": [2.51, 10.11, 5.38], "O36": [2.15, 5.13, 4.26], "O37": [9.0, 8.88, 10.55], "O38": [9.23, 0.97, 0.76], "O39": [6.36, 2.26, 7.9], "O40": [8.51, 8.19, 6.68], "O41": [6.8, 10.05, 9.03], "O42": [8.43, 10.26, 3.4], "O43": [9.81, 7.74, 4.38], "O44": [4.18, 0.34, 8.48], "O45": [7.2, 5.64, 5.64], "O46": [0.42, 6.78, 6.59], "O47": [3.89, 7.79, 4.62], "O48": [4.35, 9.53, 10.66], "O49": [1.83, 1.82, 8.64], "O50": [10.95, 10.18, 3.94], "O51": [1.6, 7.66, 1.62], "O52": [2.91, 10.03, 2.82], "O53": [8.48, 4.42, 7.31], "O54": [7.82, 2.66, 5.45], "O55": [4.72, 5.53, 3.45], "O56": [4.66, 5.13, 5.95], "O57": [5.74, 7.42, 6.9], "O58": [7.32, 7.23, 9.29], "O59": [0.99, 1.46, 6.32], "O60": [2.79, 7.69, 7.61], "O61": [0.53, 0.34, 10.2], "O62": [7.14, 1.96, 10.75], "O63": [0.31, 8.46, 8.47], "O64": [6.81, 9.99, 0.74], "O65": [9.6, 6.25, 8.82], "O66": [7.54, 4.67, 2.09], "O67": [2.15, 6.25, 10.26], "O68": [5.98, 4.94, 8.21], "O69": [3.77, 3.03, 2.38], "O70": [11.19, 6.23, 2.79], "O71": [7.97, 4.44, 10.28], "O72": [5.27, 4.54, 0.44], "Zr73": [6.42, 3.89, 6.37], "Zr74": [3.07, 7.94, 0.08], "Zr75": [6.74, 1.24, 4.27], "Zr76": [5.82, 5.89, 1.76], "Zr77": [6.13, 8.51, 10.31], "Zr78": [9.62, 4.12, 9.04], "Zr79": [8.42, 3.24, 0.89], "Zr80": [3.2, 1.03, 2.34], "Zr81": [0.26, 2.06, 0.53], "Zr82": [7.96, 0.06, 10.62], "Zr83": [11.11, 0.8, 8.26], "Zr84": [11.08, 8.49, 2.81], "Zr85": [0.84, 6.49, 8.65], "Zr86": [8.92, 6.85, 10.73], "Zr87": [10.99, 9.47, 10.43], "Zr88": [6.07, 3.49, 9.68], "Zr89": [9.68, 0.8, 2.75], "Zr90": [4.27, 6.28, 7.85], "Zr91": [3.67, 3.69, 4.51], "Zr92": [6.09, 0.3, 7.6], "Zr93": [0.67, 5.75, 0.69], "Zr94": [7.34, 8.83, 2.36], "Zr95": [0.93, 0.61, 4.47], "Zr96": [1.55, 3.49, 7.53], "Zr97": [9.26, 9.5, 5.44], "Zr98": [7.84, 6.55, 7.5], "Zr99": [3.29, 3.73, 0.51], "Zr100": [2.96, 0.88, 6.88], "Zr101": [2.69, -0.08, 9.9], "Zr102": [9.7, 3.31, 5.79], "Zr103": [1.42, 8.63, 6.53], "Zr104": [9.01, 5.92, 2.86], "Zr105": [5.75, 6.85, 4.9], "Zr106": [2.85, 6.77, 3.14], "Zr107": [0.25, 5.83, 4.84], "Ca108": [4.32, 9.78, 4.24]}}, "gap_in_hse06_ev": 5.26, "gap_in_r2scan_ev": 4.09, "levels": [{"charges": "0/−1", "above_valence_edge_in_hse06_ev": 1.87, "below_conduction_edge_in_hse06_ev": 3.38, "above_valence_edge_in_r2scan_ev": 1.38, "notes_on_hse06": ["Here the spin changes on the atoms beside the Ca, and hardly on the Ca itself."]}, {"charges": "−1/−2", "above_valence_edge_in_hse06_ev": 1.07, "below_conduction_edge_in_hse06_ev": 4.19, "above_valence_edge_in_r2scan_ev": 0.36, "notes_on_hse06": ["Here the spin changes on the atoms beside the Ca, and hardly on the Ca itself."]}, {"charges": "0/−2", "above_valence_edge_in_hse06_ev": 1.47, "below_conduction_edge_in_hse06_ev": 3.79, "above_valence_edge_in_r2scan_ev": 0.87}], "vertical_levels": [{"from_charge": "−1", "to_charge": "−2", "above_valence_edge_in_hse06_ev": 2.91, "below_conduction_edge_in_hse06_ev": 2.35}], "states_in_hse06": [{"charge": "0", "unpaired_electrons": 0, "carriers": "on or beside the defect", "lowest_of_the_charges_tried_at_fermi_levels": "below 1.47 eV", "formation_energy_in_r2scan_ev": 5.33, "bonds_of_the_added_Ca": "O at 2.14, O at 2.26, O at 2.28, O at 2.29, O at 2.38, O at 2.80 Å", "new_bonds_between_anions": ["O8–O27 at 1.44 Å"], "other_minima": [{"uncorrected_energy_over_this_in_hse06_ev": -0.36, "unpaired_electrons": 0, "carriers": "some trapped elsewhere in the film"}, {"uncorrected_energy_over_this_in_hse06_ev": 0.57, "unpaired_electrons": 2, "carriers": "some trapped elsewhere in the film"}, {"uncorrected_energy_over_this_in_hse06_ev": 0.7, "unpaired_electrons": 2, "carriers": "some trapped elsewhere in the film"}, {"uncorrected_energy_over_this_in_hse06_ev": 1.36, "unpaired_electrons": 2, "carriers": "some trapped elsewhere in the film"}], "unpaired_electrons_tried_in_either_method": [0, 2], "starts": {"HSE06": 5, "r²SCAN": 22}, "largest_force_ev_per_angstrom": 0.03, "relaxed_positions_of_atoms_that_moved_over_0.15_angstrom": {"O3": [2.66, 1.86, 4.03], "O7": [5.25, 0.54, 3.1], "O8": [6.92, 8.46, 3.46], "O11": [0.55, 0.99, 2.18], "O12": [7.81, 2.17, 2.78], "O22": [6.89, 7.61, 0.72], "O25": [10.33, 9.84, 1.53], "O27": [7.01, 7.02, 3.38], "O34": [9.2, 7.66, 1.82], "O37": [8.92, 8.91, 10.7], "O38": [8.98, 0.97, 0.85], "O42": [8.42, 10.52, 3.38], "O47": [3.98, 7.66, 4.55], "O52": [2.77, 10.32, 2.77], "O62": [7.14, 2.14, 10.73], "O64": [6.75, 10.27, 0.49], "O66": [7.52, 4.93, 2.11], "O69": [3.9, 3.08, 2.29], "O71": [8.0, 4.6, 10.31], "O72": [5.24, 4.77, 0.39], "Zr76": [5.78, 6.11, 1.71], "Zr79": [8.41, 3.38, 0.96], "Zr80": [3.5, 1.04, 2.28], "Zr82": [7.94, 0.28, 10.45], "Zr89": [9.72, 0.99, 2.78], "Zr94": [8.06, 9.33, 1.71], "Zr95": [1.09, 0.54, 4.3], "Zr105": [5.59, 6.58, 5.02], "Ca108": [4.5, 9.7, 4.13]}}, {"charge": "−1", "unpaired_electrons": 1, "carriers": "on or beside the defect", "formation_energy_in_r2scan_ev": 6.71, "correction_included_in_hse06_ev": 0.15, "bonds_of_the_added_Ca": "O at 2.17, O at 2.25, O at 2.27, O at 2.28, O at 2.33, O at 2.35 Å", "atoms_with_most_spin": [{"atom": "O8", "spin": 0.66, "from_the_added_atom_angstrom": 2.4, "bonds": "Zr at 2.11, Zr at 2.29, Ca at 2.35 Å"}, {"atom": "O27", "spin": 0.3, "from_the_added_atom_angstrom": 4.0, "bonds": "Zr at 2.21, Zr at 2.21, Zr at 2.23, Zr at 2.25 Å"}], "other_minima": [{"uncorrected_energy_over_this_in_hse06_ev": -0.25, "unpaired_electrons": 1, "carriers": "some trapped elsewhere in the film"}, {"uncorrected_energy_over_this_in_hse06_ev": 0.13, "unpaired_electrons": 1, "carriers": "some trapped elsewhere in the film"}, {"uncorrected_energy_over_this_in_hse06_ev": 2.6, "unpaired_electrons": 1, "carriers": "some trapped elsewhere in the film"}, {"uncorrected_energy_over_this_in_hse06_ev": 2.82, "unpaired_electrons": 1, "carriers": "some trapped elsewhere in the film"}], "unpaired_electrons_tried_in_either_method": [1], "starts": {"HSE06": 6, "r²SCAN": 14}, "largest_force_ev_per_angstrom": 0.012, "relaxed_positions_of_atoms_that_moved_over_0.15_angstrom": {"O3": [2.7, 1.81, 4.1], "O7": [5.25, 0.4, 3.14], "O8": [6.46, 8.68, 4.15], "O10": [4.19, 3.01, 9.85], "O11": [0.54, 1.1, 2.29], "O33": [10.02, 3.06, 2.03], "O47": [3.89, 7.59, 4.65], "O52": [2.7, 10.3, 2.79], "Zr80": [3.5, 0.99, 2.34], "Zr95": [1.04, 0.58, 4.33], "Zr105": [5.66, 6.7, 4.96]}}, {"charge": "−2", "unpaired_electrons": 0, "lowest_of_the_charges_tried_at_fermi_levels": "above 1.47 eV", "formation_energy_in_r2scan_ev": 7.07, "correction_included_in_hse06_ev": 0.46, "bonds_of_the_added_Ca": "O at 2.20, O at 2.21, O at 2.25, O at 2.28, O at 2.29, O at 2.35 Å", "unpaired_electrons_tried_in_either_method": [0], "starts": {"HSE06": 2, "r²SCAN": 11}, "largest_force_ev_per_angstrom": 0.007, "relaxed_positions_of_atoms_that_moved_over_0.15_angstrom": {"O3": [2.66, 1.87, 4.11], "O7": [5.2, 0.49, 3.15], "O8": [6.31, 8.77, 4.12], "O11": [0.52, 1.11, 2.3], "O29": [4.81, 0.38, 6.05], "O33": [10.0, 3.09, 2.01], "O47": [3.89, 7.59, 4.66], "O52": [2.67, 10.34, 2.81], "Zr80": [3.45, 1.04, 2.36], "Zr95": [1.03, 0.6, 4.34]}}]}